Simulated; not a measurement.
{"formula": "Tl2Cd3PuF12", "space_group": "R-3m", "property": "magnetic ground state among collinear orders", "method": {"name": "r²SCAN+U (U = 1 eV on Pu)", "program": "dft", "known_error": "Our tests don't give its error for the magnetic order of a compound of Np or Pu, and it can choose the wrong order, or give one to a crystal that really has none."}, "notes": ["The moments are spins alone, and a site's is that within a sphere whose radius is about 0.4 of its atom's shortest bond.", "The values with spin–orbit coupling rest on a further run, with no atom moved and the spins started along c. All the others leave it out. A small change in an actinide's spin doesn't show that the coupling matters little.", "The moments on plutonium are the spins alone, without the orbital moment, which opposes the spin and is usually as large or larger. The real moments on plutonium, and their order, may be quite different, or they may vanish."], "caution": "Some of these results are doubtful; see the notes after them.", "values": {"magnetic_order": "ferromagnetic", "kind_of_order_is_decided_in_this_method": false, "net_moment_μB_per_formula_unit": 4.0, "magnetisation_T": 0.12, "site_moments_μB": {"Pu": 3.5}, "with_spin_orbit": {"sizes_of_spin_moments_μB": {"Pu": 3.34}, "net_spin_moment_μB_per_formula_unit": 3.84}, "without_it_on_the_same_k_points": {"sizes_of_spin_moments_μB": {"Pu": 3.5}, "net_spin_moment_μB_per_formula_unit": 4.0}, "list_of_orders": [{"order": "spins opposed in 2/3 of the Pu–Pu pairs at 7.76 Å and 1/3 at 8.46 Å", "energy_meV_per_magnetic_atom": -0.2}, {"order": "parallel spins", "energy_meV_per_magnetic_atom": 0}, {"order": "spins opposed in none of the Pu–Pu pairs at 7.76 Å and all at 8.46 Å", "energy_meV_per_magnetic_atom": 0.0}, {"order": "spins opposed in 2/3 of the Pu–Pu pairs at 7.76 Å and 2/3 at 8.46 Å", "energy_meV_per_magnetic_atom": 0.0}]}, "structure": {"cell": {"a": 7.759, "c": 21.523}, "sites": [["Tl", "6c", 0, 0, 0.4231], ["Cd", "9d", 0.5, 0, 0.5], ["Pu", "3a", 0, 0, 0], ["F", "18h", 0.1248, 0.8752, 0.937], ["F", "18h", 0.1468, 0.8532, 0.1924]], "relaxed_in": "r²SCAN+U (U = 1 eV on Pu)", "starting_structure": "a calculated one from the Alexandria database"}, "ground_state": {"method": "r²SCAN+U", "program": "dft", "energy_above_hull_meV_per_atom": 119}, "notes_on_the_results": {"notes": ["By their coarse meshes of k-points, the list's energies can be several meV off.", "The magnetic order is undecided, since the lowest states are too close to rank with confidence. One of them has opposed spins and no net moment, and the values are for another. The spins lie 7.8 Å or more apart and hardly couple, so they would be paramagnetic at all but the lowest temperatures.", "This is the lowest state found from four collinear starts. The list's distances and energies, per Pu, are from rougher runs with fewer k-points, on the structure relaxed from parallel spins. With the full k-points, and relaxed only where that promised a gain, the best other state lies within 0.1 meV per Pu of it.", "The electrons with a U may settle in several states, and this is the lowest that a search found in this cell."]}}